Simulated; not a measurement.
{"formula": "LaZrGa", "space_group": "P4/nmm", "property": "relaxed structure and formation energy", "method": {"name": "r²SCAN", "program": "dft", "known_error": "On alloys and other crystals with few anions or none in our tests, it missed measured formation enthalpies by 0.05 eV per atom and volumes by 1.5% on average. Its competing phases and elements may have used any of our builds. Put on one zero, their energies agreed within 0.13 meV per atom in nine of ten, but about one magnetic run in fifty ended in another state."}, "notes": ["A learned potential took the relaxation's first steps, and DFT finished it. No distortion of lower symmetry was looked for, except any that an order of spins or orbitals brings, so the crystal may be unstable against one.", "The hull is built from a list of measured and predicted phases of these elements, in the same method. Most of those were relaxed by a learned potential and then loosely by DFT, which in a few left the potential's cell as it was.", "In our tests the cohesive energies of 22 transition metals missed by 0.4 eV per atom on average, and a compound carries its elements' errors in proportion.", "The states at the Fermi level are averaged over about 0.1 eV.", "Our list of phases has no other structure of this formula, so none was compared.", "r²SCAN can give a metal moments that are too large, or that the real one lacks, and can choose the wrong order."], "values": {"formation_energy_eV_per_atom": -0.448, "energy_above_hull_meV_per_atom": 66, "cohesive_energy_eV_per_atom": 4.6, "band_gap_eV": 0.0, "states_at_fermi_level_per_eV_per_atom": 0.95, "unenhanced_sommerfeld_coefficient_mJ_per_K2_per_mol_of_atoms": 2.25, "density_g_per_cm3": 6.3, "volume_Å3_per_atom": 26.33, "magnetic_order": "antiferromagnetic", "kind_of_order_is_decided_in_this_method": true, "net_moment_μB_per_formula_unit": 0.0, "dimensions_of_bonding": 3, "is_polar": false, "nearest_neighbours_Å": {"Zr–Ga": 2.89, "La–Ga": 3.28}, "neighbours": {"La": "5 Ga (4 at 3.28 and 1 at 3.36 Å), 4 Zr at 3.59 Å and 4 La at 3.94 Å", "Zr": "4 Ga at 2.89 Å, 4 Zr at 3.13 Å and 4 La at 3.59 Å [cuboctahedron]", "Ga": "4 Zr at 2.89 Å and 5 La (4 at 3.28 and 1 at 3.36 Å)"}, "lowest_mixture_of_other_formulas": [{"formula": "Zr2Ga", "space_group": "I4/mcm", "share_of_atoms": 0.5, "formation_energy_eV_per_atom": -0.53, "structure_is_from": "the Materials Project"}, {"formula": "La5Ga3", "space_group": "P4/ncc", "share_of_atoms": 0.333, "formation_energy_eV_per_atom": -0.557, "structure_is_from": "the Materials Project"}, {"formula": "La3Ga", "space_group": "P2_1/c", "share_of_atoms": 0.167, "formation_energy_eV_per_atom": -0.38, "structure_is_from": "our own calculations"}], "energy_above_that_mixture_meV_per_atom": 66}, "structure": {"origin_choice": 2, "cell": {"a": 4.431, "c": 8.048}, "sites": [["La", "2c", 0.25, 0.25, 0.3514], ["Zr", "2a", 0.75, 0.25, 0], ["Ga", "2c", 0.25, 0.25, 0.7687]], "relaxed_in": "r²SCAN", "before_relaxation": {"source": "a calculated one from the Alexandria database", "space_group": "P4/nmm", "origin_choice": 2, "cell": {"a": 4.389, "c": 8.165}, "sites": [["La", "2c", 0.25, 0.25, 0.3475], ["Zr", "2a", 0.75, 0.25, 0], ["Ga", "2c", 0.25, 0.25, 0.7631]]}}, "notes_on_the_results": {"notes": ["The formation energy is relative to double hcp La, ω-Zr (lower in r²SCAN than its usual form) and α-Ga."]}, "run_times": {"relaxation_and_ground_state": ["The learned potential PET-MAD, first guess at the structure, which DFT may not use (6 atoms): 9 s on 4 vCPUs (Intel Xeon).", "r²SCAN single point, 9 runs: from 6 s (6 atoms, 192 k-points, light settings) to 65 s (12 atoms, 128 k-points, spin-polarised, light settings) on 4 vCPUs (AMD EPYC), summing to 4.3 min.", "r²SCAN single point, 2 runs (12 atoms, spin-polarised): 20 s (96 k-points, light settings) and 24 s (288 k-points) on 16 vCPUs (AMD EPYC).", "r²SCAN relaxation (6 atoms, 294 k-points, spin-polarised, 5 steps): 12 s on 16 vCPUs (AMD EPYC).", "r²SCAN single point with band energies (12 atoms, 288 k-points, bands at 100 k-points, spin-polarised): 36 s on 16 vCPUs (AMD EPYC).", "Together these used 43 vCPU-minutes."]}}